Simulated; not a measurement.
{"formula": "SrCaLaSbO6", "space_group": "Pc", "property": "refractive index and optical absorption", "method": {"name": "r²SCAN by independent particles, moved to HSE06's gap, without excitons, local fields, phonons or spin–orbit coupling", "program": "dft", "known_error": "In our tests on 54 crystals with direct gaps over 1.2 eV, it missed the refractive index measured below the gap by 3% on average, while Abbe numbers were about a quarter too high, and absorption near the edge was often only half the measured."}, "notes": ["If p, d or f levels of Sb form a band edge, spin–orbit coupling mixes them, which can brighten a weak or forbidden transition, though not one that parity forbids. r²SCAN misplaces the f levels of La, so the transitions from or to them are unreliable.", "The remaining notes are on the crystal's structure and ground state.", "The gap in r²SCAN is typically 20 to 30% too narrow, by our tests."], "values": {"refractive_index_at_long_wavelengths": 1.9, "electronic_permittivity": 3.6, "refractive_index_at_589_nm": 1.92, "refractive_index_at_589_nm_by_polarisation": {"nearly perpendicular to the ab plane": 1.91, "along b": 1.93, "at 8° from a": 1.93}, "birefringence_at_long_wavelengths": 0.022, "birefringence_at_589_nm": 0.023, "abbe_number": 46, "onset_of_direct_absorption_at_1_per_μm_eV": 6.06, "onset_above_band_gap_eV": 0.34, "onset_of_direct_absorption_at_10_per_μm_eV": 6.31, "direct_absorption_at_589_nm_per_μm": 0, "efficiency_of_an_ideal_solar_cell_0.5_μm_thick_by_direct_absorption_percent": 0.0}, "structure": {"cell": {"a": 5.767, "b": 5.931, "c": 10.051, "beta": 124.88}, "sites": [["Sr", "2a", 0, 0.2077, 0], ["Ca", "2a", 0.2615, 0.2449, 0.7501], ["La", "2a", 0.5228, 0.3019, 0.4978], ["Sb", "2a", 0.7616, 0.2488, 0.2505], ["O", "2a", 0.0984, 0.2163, 0.4804], ["O", "2a", 0.4425, 0.291, 0.0194], ["O", "2a", 0.5315, 0.0674, 0.3018], ["O", "2a", 0.6254, 0.481, 0.8066], ["O", "2a", 0.878, 0.0326, 0.6934], ["O", "2a", 0.9918, 0.4433, 0.2071]], "relaxed_in": "r²SCAN", "starting_structure": "a calculated one from the Alexandria database"}, "ground_state": {"method": "r²SCAN", "program": "dft", "energy_above_hull_meV_per_atom": 0, "magnetic_order": "none"}, "notes_on_the_results": {"notes": ["Every transition is moved up by 1.09 eV, which makes the least direct gap 5.90 eV, as in HSE06. The band gap in HSE06 is 5.72 eV, and without phonons nothing is absorbed between the two.", "The transition across r²SCAN's least direct gap, at Γ, is weak: its Kane energy 2|p|²/m is 0.02 eV, as a mean over polarisations. The first transition at that point whose mean Kane energy is 1 eV or more lies 0.19 eV higher.", "The polarisations' onsets lie close together: their spread, from where one reaches 1 per μm to where all do, is 0.04 eV.", "Up to 13 eV, the mean ε₂, smoothed, has a peak of 6.3 at 9.9 eV.", "The onsets share the error of HSE06's gap. In our tests on crystals other than halides to which it gave 4 to 6 eV, HSE06 missed 14 measured band gaps by 0.4 eV on average, nearly always too narrow, and 28 edges of absorption by as much, either way."]}, "run_times": {"this_property": ["HSE06 single point with band energies (20 atoms, 24 k-points, bands at 7 k-points): 35 s on 16 vCPUs (AMD EPYC).", "r²SCAN single point with independent-particle optics, 2 runs (20 atoms, 75 k-points): 61 s (1 k-point for the optics, 83 empty bands) and 12 min (105 empty bands) on 4 vCPUs (AMD EPYC).", "Together these used 63 vCPU-minutes."]}}